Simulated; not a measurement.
{"formula": "MnNiPtIn", "space_group": "F-43m", "property": "optical response and colour of a metal", "method": {"name": "r²SCAN", "program": "dft", "known_error": "In our tests on 21 metals, its reflectance near 633 nm missed the measured one by 4 percentage points in the median, but by 19 to 28 in copper, TiN and AuAl₂, and in an earlier test by 38 in VN."}, "notes": ["The spectrum is that of independent particles, without local fields or spin–orbit coupling. The free electrons' damping isn't calculated, but taken as 0.1 eV. The transitions between bands are smeared by 0.1 eV, and their lifetimes, which would smooth peaks and dips, are left out.", "A reflectance is a flat surface's at normal incidence, and the colour is that of its mirror reflection in daylight. They and ε are means over polarisations. The film is free-standing and has that mean ε, and the sunlight is AM1.5G. The sphere is far smaller than the wavelength, and a value for a range is a mean over photon energy. The dip is the lowest clear local minimum from 390 to 750 nm, and its place is only rough.", "These are the figures of the magnetic order that is given, and can change much with that order. The plasma energy and colour can be far off if the moments are false.", "The lowest plasmon is taken as the first energy at which ε₁ rises through zero with an ε₂ under 2, or under 5 if that zero is sharp. The strongest peak of energy loss can lie far higher. Over 8 eV ε₁ often grazes zero, so the plasmon can be many eV wide, and another zero could have counted. Its energy hasn't been tested against measurement.", "The remaining notes are on the crystal's structure and ground state.", "r²SCAN can give a metal moments that are too large, or that the real one lacks, and can choose the wrong order."], "structure": {"cell": {"a": 6.239}, "sites": [["Mn", "4a", 0, 0, 0], ["Ni", "4c", 0.25, 0.25, 0.25], ["Pt", "4d", 0.75, 0.75, 0.75], ["In", "4b", 0.5, 0.5, 0.5]], "relaxed_in": "r²SCAN", "starting_structure": "a calculated one from the Open Quantum Materials Database"}, "values": {"unscreened_plasma_energy_of_free_electrons_eV": 6.67, "lowest_plasmon_eV": 13.19, "interband_onset_eV": null, "reflectance_percent": {"450 nm": 45, "550 nm": 49, "633 nm": 46, "650 nm": 47}, "permittivity_at_633_nm": {"ε1": -0.85, "ε2": 11}, "dip_in_reflectance": {"wavelength_nm": 610, "reflectance_percent": 45}, "interband_ε2": {"0.5 eV": 25, "0.75 eV": 15, "1 eV": 9.4, "1.25 eV": 9.5, "1.5 eV": 9.6, "2 eV": 11, "3 eV": 8.3, "5 eV": 6.6}, "plasmonic_quality_−ε1/ε2_at_633_nm": 0.08, "colour_CIELAB": {"L*": 75, "a*": -5, "b*": 3, "C*": 6}, "sunlight_absorbed_by_an_opaque_piece_percent": 38, "daylight_through_a_10_nm_film_percent": 33, "absorption_of_a_small_sphere_in_water_um2_per_um3": {"400 to 700 nm": 23, "700 to 1350 nm": 7.9}, "mean_interband_ε2_from_800_to_2500_nm": 12}, "ground_state": {"method": "r²SCAN", "program": "dft", "energy_above_hull_meV_per_atom": 105, "magnetic_order": "ferromagnetic"}, "notes_on_the_results": {"notes": ["The mean ε₁ first rises through zero at 2.04 eV, but with an ε₂ of 12 that is too damped to count as a plasmon. The lowest zero that is sharp, or has little loss, is the plasmon at 13.19 eV.", "Up to 8 eV, the mean ε₂ of the transitions between bands has local peaks of 14 at 2.3 eV, 11 at 3.6 eV and 8.5 at 5.5 eV. It is already over 1 at 0.3 eV, the lowest energy that is looked at, so no onset is given. A clear window, in which it stays under 1 just above the plasmon, is looked for only where the plasmon lies under 5 eV.", "Between 0.5 and 5 eV, a small sphere of it in water absorbs with its most prominent peak at 4.64 eV, where its cross-section for each volume is 68 μm² per μm³ and ε is −1.1 + 6.4i. The sphere's plasmon needs ε₁ near −3.5 and a small ε₂."]}, "run_times": {"this_property": ["r²SCAN single point with independent-particle optics (4 atoms, 15×15×15 k-mesh, 71 bands, k·p interpolation between the k-points, spin-polarised): 2.2 min on 4 vCPUs (Intel Xeon)."]}}